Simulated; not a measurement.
{"formula": "La4Se7S", "space_group": "P1", "property": "relaxed structure and formation energy", "method": {"name": "r²SCAN+rVV10", "program": "dft", "known_error": "On compounds with a large volume per atom in our tests, it missed measured formation enthalpies by 0.06 eV per atom and volumes by 1.7% on average. Its competing phases and elements may have used any of our builds. Put on one zero, their energies agreed within 0.13 meV per atom in nine of ten, but about one magnetic run in fifty ended in another state."}, "notes": ["A learned potential took the relaxation's first steps, and DFT finished it. No distortion of lower symmetry was looked for, except any that an order of spins or orbitals brings, so the crystal may be unstable against one.", "The hull is built from a list of measured and predicted phases of these elements, in the same method. Most of those were relaxed by a learned potential and then loosely by DFT, which in a few left the potential's cell as it was.", "A label such as La1 counts that element's sites, in the structure's order.", "The formation energy is relative to double hcp La, trigonal Se and orthorhombic S₈.", "Our list of phases has no other structure of this formula, so none was compared.", "The relaxed crystal is itself among the listed phases, one from the Materials Project."], "caution": "Some of these results are doubtful; see the notes after them.", "structure": {"cell": {"a": 4.236, "b": 8.482, "c": 8.53, "alpha": 89.85, "beta": 89.99, "gamma": 89.98}, "sites": [["La", "1a", 0, 0, 0], ["La", "1a", 0.0504, 0.5001, 0.9901], ["La", "1a", 0.4929, 0.2509, 0.5527], ["La", "1a", 0.5628, 0.7401, 0.5527], ["Se", "1a", 0.0188, 0.9987, 0.6403], ["Se", "1a", 0.1042, 0.7542, 0.2766], ["Se", "1a", 0.459, 0.9887, 0.2742], ["Se", "1a", 0.5191, 0.2483, 0.9088], ["Se", "1a", 0.5349, 0.7473, 0.9086], ["Se", "1a", 0.5988, 0.49, 0.2709], ["Se", "1a", 0.9531, 0.2584, 0.277], ["S", "1a", 0.0377, 0.499, 0.6393]], "relaxed_in": "r²SCAN+rVV10", "before_relaxation": {"source": "a calculated one from the Materials Project", "space_group": "P1", "cell": {"a": 4.259, "b": 8.524, "c": 8.562, "alpha": 89.77, "beta": 89.96, "gamma": 89.93}, "sites": [["La", "1a", 0, 0, 0], ["La", "1a", 0.0549, 0.4999, 0.9903], ["La", "1a", 0.4921, 0.2506, 0.5525], ["La", "1a", 0.5679, 0.7396, 0.5533], ["Se", "1a", 0.0194, 0.9987, 0.641], ["Se", "1a", 0.1094, 0.755, 0.2774], ["Se", "1a", 0.4579, 0.9874, 0.274], ["Se", "1a", 0.5212, 0.2483, 0.9082], ["Se", "1a", 0.538, 0.7469, 0.9084], ["Se", "1a", 0.6051, 0.4897, 0.2712], ["Se", "1a", 0.9543, 0.2583, 0.2778], ["S", "1a", 0.042, 0.4994, 0.64]]}}, "values": {"formation_energy_eV_per_atom": -2.061, "energy_above_hull_meV_per_atom": 4, "cohesive_energy_eV_per_atom": 5.3, "band_gap_eV": 0.32, "gap_is_direct": false, "least_direct_gap_eV": 0.95, "density_g_per_cm3": 6.18, "volume_Å3_per_atom": 25.54, "magnetic_order": "none", "dimensions_of_bonding": 3, "is_polar": true, "nearest_neighbours_Å": {"Se–Se": 2.47, "La–S": 2.95, "La–Se": 3.0}, "neighbours": {"La1": "9 Se at 3.02 to 3.28 Å", "La2": "1 S at 2.99 Å and 8 Se at 3.00 to 3.34 Å", "La3 and La4": "2 S at 2.95 to 3.21 Å and 7 Se at 3.02 to 3.29 Å", "Se1": "5 La at 3.02 to 3.27 Å", "Se2, Se3, Se6 and Se7": "1 Se at 2.47 to 2.49 Å and 4 La at 3.04 to 3.34 Å", "Se4 and Se5": "5 La at 3.00 to 3.22 Å", "S": "5 La at 2.95 to 3.21 Å"}, "lowest_mixture_of_other_formulas": [{"formula": "LaSe2", "space_group": "P2_1/c", "share_of_atoms": 0.75, "formation_energy_eV_per_atom": -2.043, "structure_is_from": "the Materials Project"}, {"formula": "LaSeS", "space_group": "P2_1/c", "share_of_atoms": 0.25, "formation_energy_eV_per_atom": -2.13, "structure_is_from": "the Materials Project"}], "energy_above_that_mixture_meV_per_atom": 4}, "notes_on_the_results": {"notes": ["With a gap as narrow as this crystal's, r²SCAN+rVV10 can put the wrong valley lowest, as it does in Ge.", "Through its 9 Se, La1 shares faces with 4 La, edges with 8 La, and corners with 4 La. Through its 8 Se and 1 S, La2 shares faces with 4 La, edges with 8 La, and corners with 4 La. Through their 7 Se and 2 S, La3 and La4 each share faces with 4 La, edges with 8 La, and corners with 4 La.", "No moments survive from a start with parallel spins.", "The band gap is indirect, from the zone-boundary point k = (0.5, 0.5, 0.5) to Γ. The least direct gap lies at Γ. Here k is in the reciprocal axes of the conventional cell.", "In r²SCAN+rVV10, a gap as narrow as this crystal's is often half the real one, or less."]}, "run_times": {"relaxation_and_ground_state": ["The learned potential PET-MAD, first guess at the structure, which DFT may not use (12 atoms): 13 s on 4 vCPUs (Intel Xeon).", "r²SCAN+rVV10 single point, 5 runs (12 atoms): from 12 s (40 k-points, light settings) to 77 s (160 k-points) on 4 vCPUs, summing to 3.6 min.", "r²SCAN+rVV10 relaxation (12 atoms, 63 k-points, 7 steps): 47 s on 16 vCPUs (Intel Xeon).", "r²SCAN+rVV10 single point with band energies (12 atoms, 72 k-points, bands at 249 k-points): 4 s on one H100 GPU.", "r²SCAN+rVV10 single point with band energies (12 atoms, 72 k-points, bands at 32 k-points): 28 s on 16 vCPUs (Intel Xeon).", "r²SCAN+rVV10 single point with band energies, 2 runs (12 atoms, 72 k-points): 25 s (bands at 8 k-points) and 34 s (bands at 15 k-points) on 4 vCPUs.", "Together these used 39 vCPU-minutes and 4 s of an H100."]}}